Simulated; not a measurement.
{"film": "amorphous In–Ga oxide (In:Ga = 1:5)", "defect": "one added H", "series": "Added H atoms in amorphous In–Ga oxide (In:Ga = 1:5), from site to site", "method": "Plane-wave PAW DFT in our DFT code, at the one k-point (¼, ¼, ¼) and at the film's own fixed lattice. r²SCAN found the structures, with the middle of a smooth cutoff at 330 eV in the searches and then at 540 eV. HSE06, DD-PBE0 and HISS are single points at those structures, at 510 eV. DD-PBE0 has 1/ε∞ = 0.298 of exact exchange, by the film's calculated ε∞, and HISS is a double range-separated hybrid. An even number of electrons was relaxed without spin, and then tested for a lower magnetic state in r²SCAN, but in the hybrids only at saddles with a narrow gap. \"HSE06, relaxed\" is no single point, but has each structure converged again in HSE06. At each charge DFT relaxed starting structures about the site, and for a full shell that stayed there a learned potential proposed more. The lowest form at the site was taken, which needn't be the lowest in the cell. Where hops were searched, it then settled, step by step, into any lower minimum that it reaches with its electrons kept, either over less than 0.2 eV or, if that minimum is no hop away, by a way no higher than its lowest hop. Values are for the settled form unless they say otherwise. H was searched throughout one sphere, of radius 3.5 Å about an O, so its forms lie at different places. At +1 it's a hydroxyl. At −1 it was searched as H⁻ on metal, and separately as a hydroxyl beside two electrons that metals trap within 4.2 Å of the H, and a level takes the lower of those in each method unless it says otherwise. That second search mostly began by drawing two metals together as the O between them made way. It had no learned potential, hops or settling, so how fast its form arises is unknown, and charge 0 wasn't started from it. A hop moves an O or H by over 1.5 Å to another site, or changes what an H is bonded to. It keeps any trapped electrons at every minimum and saddle on its way, and in r²SCAN has a barrier back of at least 0.15 eV. Its barrier is r²SCAN's highest saddle over the start, with no zero-point energy or correction for images. Where it has several, those within 0.1 eV of that one were tested too, and some lower ones, as where its prefactor is large. Its rate adds the waiting time over any of them that lengthens the wait by a quarter or more in some method. An untested one may still be the slowest. A rate is along that one way, and counts no time in any minimum but the start. A hop's end may fall further. A single hop may be undone, so these aren't the activation energies of diffusion. Climbing-image nudged elastic bands (NEBs) ran towards the likeliest neighbouring minima. A saddle was sought at each hump, and any that converged was relaxed down both sides, until saddles, or NEBs with no hump, joined the two ends, or a few rounds had run. The lowest hops found are given, with each sort of end in turn. Rates are from harmonic transition-state theory with quantum modes and no thermal expansion, times Skodje and Truhlar's tunnelling factor for a parabolic barrier. A prefactor is one saddle's rate divided by exp(−barrier/kT), so it includes the zero-point energy, which the barrier leaves out. Every method's rate has r²SCAN's prefactor, in which any other mode within 15 cm⁻¹ of zero counts as 15. The modes are the whole cell's, at the lower cutoff. Structures and charges are r²SCAN's. In, Ga and Zn count as bonded to O within 2.65, 2.35 and 2.5 Å, and to H within 2.45, 2.2 and 2.25. A bond to O is broken or made if it passes that by 0.15 Å on both sides. Coordinates are in Å from the O, the vacant site, the H or the middle of two H.", "film's_making": "The film is modelled by 8 cubic, periodic and stoichiometric cells of 180 atoms, with no surface and no hydrogen of their own. A learned potential cooled each from a melt, at 10 K/ps from 1,900 to 700 K, at no pressure. r²SCAN relaxed the cells to zero pressure, though a cube keeps a shear stress of about 1 GPa, and aged them: it put a vacancy (neutral, and +2) or a proton at each O, or a hydride beside each metal atom, relaxed, undid that and relaxed again, and kept any form that was over 0.04 eV lower with no O–O or metal–metal bond. A wider search can still find lower ones. A sputtered or ALD film isn't made so, and its structure may differ.", "known_errors": "At 34 sites r²SCAN's search was repeated with twice the effort and another seed. Of their 50 lowest barriers, 37 stayed within 0.05 eV. The rest moved by a median of 24%, and three several-fold, mostly as the defect began in another form. At the full cutoff and with opposite finite differences, 12 hops' r²SCAN prefactors moved by 0.08 of a decade (root mean square; 20%), but the harmonic approximation itself wasn't tested. Converged again in cells eight times as large, in r²SCAN at the lower cutoff, 61 barriers moved by 0.10 eV (root mean square; 12% of their mean), and most where the defect rearranges the film widely. Nine more had saddles whose filled level lay over r²SCAN's conduction edge or within 0.3 eV of it, and at least four of those ionised. Even with their electrons kept at the defect, the nine fell by 25% on average (17% in HSE06 at those structures), and two by over 75%. At the same structures, 31 r²SCAN barriers differed in VASP by 0.05 eV (root mean square; 6%). Against the RPA at the same structures, 36 barriers of defects with H were on average 12% lower in r²SCAN, and 7 to 8% in HSE06 and DD-PBE0, while HISS's scattered by 12%. For 24 of bare vacancies, the root mean square difference was 5% in HSE06 and DD-PBE0, 10% in r²SCAN and 14% in HISS. ", "lab_check": "We found no measurement of single hops in a film, or of H⁻'s, so only H⁺'s long-range diffusion was tested. For H⁺ in crystalline In₂O₃, HSE06's diffusivity at 450 °C was 6 times the measured one, within our bar of 30 times, but its activation energy was 44% (0.21 eV) too high, which misses our bar of 25%. In amorphous InGaZnO₄, HSE06's diffusivity (a geometric mean of eight cells) was off from four measured ones by a factor of 12 (from the logarithms' root mean square), within the bar of 30, being about 12 times too low at 100 °C and 19 times too high at 400. Its activation energy was 54% (0.44 eV) over the slope through those four, which misses the bar of 25%, and the other methods' were 46 to 68% over. The search was widened after the first comparison, in which HSE06 had a factor of 14 and 61%. The four are from one study, by way of a later paper's figure, of films rich in H whose ratio we took to be 1:1:1, and don't lie on one line: deuterium's slope up to 200 °C is 0.89 eV, and H's from 300 °C is 1.29. In crystalline ZnO, where we set no bar as measured slopes disagree, HSE06's diffusivity at 300 °C was about 85 times two measured ones, which traps may lower. Models of films' anneals and transistors' drift that were built on like calculations have missed their tests against measurements.", "cell": {"atoms": "In12 Ga60 O108", "side_Å": 13.13, "film's_density_g/cm³": 5.5}, "site": "cell 6, site 141, an O that was chosen at random, apart from its cell's others", "charges": [{"charge": "+1", "start": {"hydrogen_is": "a hydroxyl", "hydrogen": [{"nearest_O_Å": 1.018, "next_O_Å": 1.58, "between_those_O_Å": 2.6, "nearest_O's_metals": "Ga at 1.89 Å (4 O), Ga at 1.90 Å (4 O)", "Bader_charge_e": 0.65}]}, "search": "32 relaxations at neighbouring places, 60 NEBs and 67 saddles", "hops": [{"hop": "the proton moves to another O", "saddles_on_the_way": 1, "H_moves_Å": [1.88], "film's_change": {"furthest_move": "O by 0.47 Å"}, "saddle": {"its_unstable_mode_moves_most": "H", "hydrogen": [{"nearest_O_Å": 1.252, "next_O_Å": 1.29, "between_those_O_Å": 2.53, "nearest_O's_metals": "Ga at 1.88 Å (4 O), Ga at 2.16 Å (5 O), Ga at 2.17 Å (5 O)", "Bader_charge_e": 0.62}], "atoms_within_3.5_Å_of_the_moving_H_xyz": "H 0.00 0.00 0.00; O -1.21 0.31 -0.08; O 1.28 -0.12 -0.03; O -0.50 -0.55 -2.22; Ga -0.71 1.31 -1.93; Ga 1.79 1.65 0.24; O 0.45 2.39 -0.82; Ga -1.96 -1.34 -1.27; Ga -2.13 1.22 1.28; Ga 2.47 -1.34 -0.82; O -0.98 2.48 2.05; O 1.76 2.06 2.01; O -2.51 -2.36 0.24", "imaginary_wavenumber_cm⁻¹": 1258}, "end": {"hydrogen_is": "a hydroxyl", "hydrogen": [{"nearest_O_Å": 0.981, "next_O_Å": 2.21, "between_those_O_Å": 3.15, "nearest_O's_metals": "Ga at 1.91 Å (4 O), Ga at 2.27 Å (6 O), Ga at 2.27 Å (5 O)", "Bader_charge_e": 0.61}]}, "end_over_the_start_eV": {"r²SCAN": 0.66, "HSE06": 0.65, "DD-PBE0": 0.64, "HISS": 0.62, "HSE06, relaxed": 0.64}, "barrier_eV": {"r²SCAN": 1.05, "HSE06": 1.08, "DD-PBE0": 1.11, "HISS": 1.15, "HSE06, relaxed": 1.08}, "barrier's_range_across_methods": {"eV": 0.1, "percent_of_their_mean": 9}, "zero-point_change_eV": -0.12, "rates": {"100 °C": {"prefactor_THz": 1200.0, "log10_of_the_rate_per_second": {"r²SCAN": 0.8, "HSE06": 0.5, "DD-PBE0": 0.1, "HISS": -0.5, "HSE06, relaxed": 0.5}, "range_in_decades": 1.3, "H's_rate_over_D's": 5.9}, "250 °C": {"prefactor_THz": 270.0, "log10_of_the_rate_per_second": {"r²SCAN": 4.3, "HSE06": 4.0, "DD-PBE0": 3.7, "HISS": 3.3, "HSE06, relaxed": 4.0}, "range_in_decades": 0.9, "H's_rate_over_D's": 3.1}, "400 °C": {"prefactor_THz": 140.0, "log10_of_the_rate_per_second": {"r²SCAN": 6.2, "HSE06": 6.1, "DD-PBE0": 5.8, "HISS": 5.5, "HSE06, relaxed": 6.1}, "range_in_decades": 0.7, "H's_rate_over_D's": 2.3}}}, {"hop": "the proton moves to another O", "saddles_on_the_way": 2, "H_moves_Å": [3.87], "film's_change": {"furthest_move": "O by 0.67 Å", "move_over_0.5_Å": "1 O", "bonds_made": "1 In–O and 1 Ga–O"}, "saddle": {"its_unstable_mode_moves_most": "H", "hydrogen": [{"nearest_O_Å": 1.202, "next_O_Å": 1.29, "between_those_O_Å": 2.34, "nearest_O's_metals": "Ga at 1.94 Å (5 O), Ga at 1.95 Å (5 O), In at 2.61 Å (6 O)", "Bader_charge_e": 0.61}], "atoms_within_3.5_Å_of_the_moving_H_xyz": "H 0.00 0.00 0.00; O -0.01 1.01 0.66; O -0.06 -0.38 -1.23; Ga -0.07 1.58 -1.19; Ga -1.39 1.32 2.01; O -0.27 -2.44 1.36; Ga 0.82 -1.72 -2.12; O -1.99 -0.36 2.40; O 1.62 1.91 -2.02; O 3.04 -1.14 0.43; O -1.54 2.02 -2.23; O -2.76 1.92 0.65; In 1.78 -2.81 1.05", "imaginary_wavenumber_cm⁻¹": 1217}, "end": {"hydrogen_is": "a hydroxyl", "hydrogen": [{"nearest_O_Å": 0.969, "next_O_Å": 2.74, "between_those_O_Å": 2.84, "nearest_O's_metals": "Ga at 1.92 Å (4 O), In at 2.25 Å (6 O)", "Bader_charge_e": 0.59}]}, "end_over_the_start_eV": {"r²SCAN": 0.92, "HSE06": 0.93, "DD-PBE0": 0.92, "HISS": 0.89, "HSE06, relaxed": 0.93}, "barrier_eV": {"r²SCAN": 1.38, "HSE06": 1.46, "DD-PBE0": 1.51, "HISS": 1.62, "HSE06, relaxed": 1.45}, "barrier's_range_across_methods": {"eV": 0.24, "percent_of_their_mean": 16}, "zero-point_change_eV": -0.15, "rates": {"100 °C": {"prefactor_THz": 4400.0, "log10_of_the_rate_per_second": {"r²SCAN": -3.0, "HSE06": -4.1, "DD-PBE0": -4.7, "HISS": -6.3, "HSE06, relaxed": -4.0}, "range_in_decades": 3.3, "H's_rate_over_D's": 5.4}, "250 °C": {"prefactor_THz": 920.0, "log10_of_the_rate_per_second": {"r²SCAN": 1.7, "HSE06": 0.9, "DD-PBE0": 0.5, "HISS": -0.7, "HSE06, relaxed": 1.0}, "range_in_decades": 2.3, "H's_rate_over_D's": 2.9}, "400 °C": {"prefactor_THz": 470.0, "log10_of_the_rate_per_second": {"r²SCAN": 4.3, "HSE06": 3.7, "DD-PBE0": 3.4, "HISS": 2.5, "HSE06, relaxed": 3.8}, "range_in_decades": 1.8, "H's_rate_over_D's": 2.2}}}], "notes": ["It also shifts to and from a neighbouring place, over less than 0.2 eV and with too low a barrier back to count as a hop.", "1 of the lowest hops didn't hold at the full cutoff."]}, {"charge": "−1", "start": {"hydrogen_is": "H on metal", "hydrogen": [{"nearest_O_Å": 2.579, "its_metals": "In at 1.76 Å (4 O)", "Bader_charge_e": -0.4}]}, "search": "22 relaxations at neighbouring places, 15 NEBs and 19 saddles", "ionising": "It can give electrons to the conduction band, as it becomes a hydroxyl. In r²SCAN the lowest such way found has its top 0.95 eV over the start. That is only an upper bound, and has no rate, since the band lies well over its true edge at this k-point.", "hops": [{"hop": "H moves among the metals", "saddles_on_the_way": 1, "at_the_highest": "a rearrangement on the way", "H_moves_Å": [1.73], "film's_change": {"furthest_move": "O by 1.60 Å", "move_over_0.5_Å": "3 O", "bonds_broken": "1 Ga–O", "bonds_made": "1 In–O and 1 Ga–O"}, "saddle": {"its_unstable_mode_moves_most": "O", "hydrogen": [{"nearest_O_Å": 2.499, "its_metals": "In at 1.74 Å (4 O)", "Bader_charge_e": -0.38}], "moving_O's_metals": "Ga at 1.80 Å (4 O), In at 2.05 Å (5 O)", "atoms_within_3.5_Å_of_the_moving_O_xyz": "O 0.00 0.00 0.00; Ga -0.45 1.67 0.49; In -0.97 -1.55 0.94; Ga 1.39 0.03 2.07; O 1.18 -1.79 1.52; O 0.04 1.36 2.34; O 2.24 0.67 -1.51; O 0.56 2.92 -0.50; O -2.21 1.98 0.50; O 2.53 1.37 1.43; Ga 1.38 2.19 -2.00; H -1.38 2.26 -1.93; O -1.62 -2.78 -0.62; O -2.39 -0.61 2.18; O 2.29 -2.18 -1.38", "imaginary_wavenumber_cm⁻¹": 116}, "end": {"hydrogen_is": "H on metal", "hydrogen": [{"nearest_O_Å": 2.479, "its_metals": "In at 1.76 Å (4 O), Ga at 2.16 Å (4 O)", "Bader_charge_e": -0.41}]}, "end_over_the_start_eV": {"r²SCAN": 0.19, "HSE06": 0.19, "DD-PBE0": 0.21, "HISS": 0.26, "HSE06, relaxed": 0.2}, "barrier_eV": {"r²SCAN": 0.36, "HSE06": 0.34, "DD-PBE0": 0.34, "HISS": 0.33, "HSE06, relaxed": 0.35}, "barrier's_range_across_methods": {"eV": 0.03, "percent_of_their_mean": 9}, "zero-point_change_eV": 0.01, "rates": {"100 °C": {"prefactor_THz": 1.6, "log10_of_the_rate_per_second": {"r²SCAN": 7.3, "HSE06": 7.6, "DD-PBE0": 7.7, "HISS": 7.8, "HSE06, relaxed": 7.5}, "range_in_decades": 0.4, "H's_rate_over_D's": 1.0}, "250 °C": {"prefactor_THz": 1.8, "log10_of_the_rate_per_second": {"r²SCAN": 8.8, "HSE06": 9.0, "DD-PBE0": 9.0, "HISS": 9.1, "HSE06, relaxed": 8.9}, "range_in_decades": 0.3, "H's_rate_over_D's": 1.0}, "400 °C": {"prefactor_THz": 1.8, "log10_of_the_rate_per_second": {"r²SCAN": 9.6, "HSE06": 9.7, "DD-PBE0": 9.7, "HISS": 9.8, "HSE06, relaxed": 9.7}, "range_in_decades": 0.2, "H's_rate_over_D's": 1.0}}}, {"hop": "H moves among the metals", "saddles_on_the_way": 1, "H_moves_Å": [3.99], "film's_change": {"furthest_move": "In by 1.61 Å", "move_over_0.5_Å": "1 In and 3 O", "bonds_broken": "1 In–O and 1 Ga–O", "bonds_made": "3 In–O"}, "saddle": {"its_unstable_mode_moves_most": "H", "hydrogen": [{"nearest_O_Å": 2.304, "its_metals": "In at 1.72 Å (4 O)", "Bader_charge_e": -0.34}], "atoms_within_3.5_Å_of_the_moving_H_xyz": "H 0.00 0.00 0.00; In -1.29 0.71 -0.90; O 1.98 0.81 0.86; O -1.52 0.46 1.95; O -0.57 -2.39 -0.85; Ga 2.53 -0.59 -0.26; Ga 1.17 2.33 0.26; O 0.21 2.27 -1.29; O 1.97 -1.00 -1.93; O -1.30 -0.27 -2.71; O 2.07 -2.04 0.87; Ga 0.76 -3.12 0.17; O -3.20 0.57 -0.17; O 0.27 3.04 1.71", "imaginary_wavenumber_cm⁻¹": 48}, "end": {"hydrogen_is": "H on metal", "hydrogen": [{"nearest_O_Å": 2.369, "its_metals": "Ga at 1.78 Å (4 O), In at 1.84 Å (5 O)", "Bader_charge_e": -0.46}]}, "end_over_the_start_eV": {"r²SCAN": 0.13, "HSE06": 0.21, "DD-PBE0": 0.27, "HISS": 0.36, "HSE06, relaxed": 0.22}, "barrier_eV": {"r²SCAN": 0.52, "HSE06": 0.55, "DD-PBE0": 0.59, "HISS": 0.67, "HSE06, relaxed": 0.55}, "barrier's_range_across_methods": {"eV": 0.15, "percent_of_their_mean": 26}, "zero-point_change_eV": -0.03, "rates": {"100 °C": {"prefactor_THz": 2.7, "log10_of_the_rate_per_second": {"r²SCAN": 5.4, "HSE06": 5.1, "DD-PBE0": 4.4, "HISS": 3.4, "HSE06, relaxed": 5.0}, "range_in_decades": 2.0, "H's_rate_over_D's": 1.0}, "250 °C": {"prefactor_THz": 2.4, "log10_of_the_rate_per_second": {"r²SCAN": 7.3, "HSE06": 7.1, "DD-PBE0": 6.7, "HISS": 5.9, "HSE06, relaxed": 7.1}, "range_in_decades": 1.4, "H's_rate_over_D's": 1.0}, "400 °C": {"prefactor_THz": 2.2, "log10_of_the_rate_per_second": {"r²SCAN": 8.4, "HSE06": 8.3, "DD-PBE0": 7.9, "HISS": 7.3, "HSE06, relaxed": 8.2}, "range_in_decades": 1.1, "H's_rate_over_D's": 1.0}}}]}], "note_on_the_runs": "A run of rough relaxations has up to four, with the time of all and the steps of the longest.", "run_times": ["rough r²SCAN relaxations of a search, in our DFT code, 15 runs (181 atoms): 164 to 2,452 s each on 4 vCPUs (AMD EPYC, Intel Xeon).", "rough r²SCAN bands, with their saddles and descents, in our DFT code, 55 runs (181 atoms): 171 to 5,182 s each on 4 vCPUs (AMD EPYC, Intel Xeon).", "rough r²SCAN bands, with their saddles and descents, in our DFT code, 18 runs (181 atoms): 164 to 3,477 s each on 8 vCPUs (AMD EPYC, Intel Xeon).", "rough r²SCAN bands, with their saddles and descents, in our DFT code, 2 runs (181 atoms): 26 to 30 s each on one H100.", "r²SCAN saddle search and single point, in our DFT code, 5 runs (181 atoms): 14 to 18 s each on one H100.", "single points in HSE06, DD-PBE0, HISS, with the search for lower states, in our DFT code, 9 runs (181 atoms): 39 to 70 s each on one H100.", "HSE06 saddle search and single point, in our DFT code, 4 runs (181 atoms): 26 to 35 s each on one H100.", "r²SCAN relaxation and single point, in our DFT code, 5 runs (181 atoms): 12 to 13 s each on one H100.", "HSE06 relaxation and single point, in our DFT code, 5 runs (181 atoms): 22 to 25 s each on one H100.", "the whole cell's rough r²SCAN force constants, by finite differences, in our DFT code, 7 runs (181 atoms): 184 to 236 s each on one H100."]}